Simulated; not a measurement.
{"formula": "LaMgPd2P2", "space_group": "P-3m1", "property": "phonon-limited electrical resistivity", "method": {"name": "Harmonic phonons and their coupling to the electrons by linear response in r²SCAN, without spin–orbit coupling, and then the Boltzmann equation, whose result our own script scales to the converged plasma energy", "program": "dft", "known_error": "In our tests it gave 0.35 to 1.6 times the measured resistivities of 37 compounds, and typically 0.85 times."}, "notes": ["The mesh of phonons stands for a supercell 12 Å wide. The electrons' smearing of 0.4 eV, with which the phonons were calculated, can hide a weak charge-density wave. For the sums over the Fermi surface, the phonons and their coupling were interpolated onto a much denser mesh.", "The resistivity that is given without an axis is the inverse of the conductivity's mean over directions, the mean free path is a mean too, and the plasma energy a root mean square.", "The wire is a square one along the best of three directions at right angles, whose walls scatter every electron diffusely. Wires in other directions may differ: in our two tests on cubic metals, they gave up to 7% more in NiAl, and about twice as much in ReO₃.", "In our tests on 20 superconductors, λ in r²SCAN was typically 1.5 times the value inferred from experiment."], "caution": "Some of these results are doubtful; see the notes after them.", "structure": {"cell": {"a": 4.147, "c": 7.432}, "sites": [["La", "1a", 0, 0, 0], ["Mg", "1b", 0, 0, 0.5], ["Pd", "2d", "1/3", "2/3", 0.3047], ["P", "2d", "1/3", "2/3", 0.7386]], "relaxed_in": "r²SCAN", "starting_structure": "a calculated one from the Alexandria database"}, "values": {"resistivity_300K_microohm_cm": 49, "resistivity_by_axis_300K_microohm_cm": {"a": 36, "c": 190}, "resistivity_rise_300K_percent_per_K": 0.35, "resistivity_77K_microohm_cm": 9.9, "resistivity_of_8nm_wire_along_best_of_three_axes_300K_microohm_cm": 50, "current_weighted_mean_free_path_300K_nm": 4.2, "drude_lifetime_300K_fs": 6.7, "electronic_thermal_conductivity_by_wiedemann_franz_300K_W_per_m_K": 15, "plasma_energy_eV": 3.8, "plasma_energy_by_axis_eV": {"a": 4.4, "c": 2.2}, "root_mean_square_fermi_speed_1e6_m_per_s": 0.52, "states_of_both_spins_at_fermi_level_per_eV_per_atom": 0.39, "electron_phonon_coupling_lambda": 0.69, "transport_electron_phonon_coupling": 0.67, "phonon_energy_below_which_half_of_the_transport_coupling_lies_meV": 7.8, "phonon_energy_below_which_half_of_the_resistivity_at_77K_lies_meV": 6.0}, "ground_state": {"method": "r²SCAN", "program": "dft", "energy_above_hull_meV_per_atom": 35, "magnetic_order": "none"}, "notes_on_the_results": {"notes": ["The density of states is averaged over much less than 0.1 eV, and a mean over that range differs from it.", "In μΩ cm, the resistivity is 1207 times the transport coupling, λ_tr, over the square of the plasma energy in eV, times 0.97 for how fully 300 K excites the phonons, and times 0.92 for the rest: the current favours the states that scatter least, and the bands change within kT of the Fermi level. The rise with temperature and the value at 77 K are by Ziman's formula, which at 77 K lay 10 to 80% above the full Boltzmann equation in our tests.", "The mean free path isn't scaled to the converged plasma energy, and its convergence with the mesh for the Fermi surface wasn't checked. With an eighth of the points on the mesh for the Fermi surface, the resistivity comes out within 1%, and the wire's differs by 1%. The full mesh's density of states is within 3% of the converged one. The phonons' own mesh wasn't refined. At q = (0.5, 0, 0) and q = (0.5, 0, 0.5) in the reciprocal axes of the cell that is given, where a distortion would double the primitive cell, the phonons are merely interpolated, so an instability there could be missed."]}, "run_times": {"this_property": ["r²SCAN single point, 2 runs (6 atoms): 6 s (108 k-points) and 19 s (972 k-points) on 4 vCPUs (Intel Xeon).", "r²SCAN relaxation (6 atoms, 405 k-points, 3 steps): 14 s on 4 vCPUs (Intel Xeon).", "r²SCAN DFPT electron–phonon coupling with its ground state, Boltzmann resistivity and Eliashberg equations (6 atoms, 486 k-points, 18-point q-mesh, 9,216-point fine k- and q-mesh): 10 min on 60 vCPUs (Intel Xeon).", "Together these used 10 vCPU-hours."]}}